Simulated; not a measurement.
{"series": "The ions of Ta(NEt)X3, in the gas", "what_changes": "the ligand X", "about": "These values are gathered from the members' own records, and the series may have further members that aren't given here. A pair of members is compared in the methods that have both. The methods disagree on it if two put it in opposite orders, each by more than any stated margin, and it's otherwise too close to tell if one is within that margin. Signs are counted likewise. A percentage is null where the mean size is within the margin. Agreement between methods doesn't show that they're right.", "quantities": [{"quantity": "the vertical ionisation energy, in eV", "methods_and_checks": ["Single points in PySCF, in a triple-zeta basis with diffuse functions (quadruple zeta for CCSD(T)), on ωB97X-D3(BJ) structures, with a shared spin–orbit shift and, unless the value is vertical, zero-point energy. A member may never have been made. The check that follows covers only the members that are marked as within it. On 24 measured vertical ionisation energies of transition metals' compounds (d⁰ and d¹⁰ halides and oxides, metallocenes and two carbonyls), ωB97M-V is off by a mean of 0.22 eV (2.3%), which passes the limit of 5% that was set beforehand, as do its trends."], "members": [{"member": "Ta(NEt)H3 (X = H)", "ωB97M-V": 9.7, "PBE0-D3(BJ)": 9.57, "r²SCAN-D4": 9.49, "B2GP-PLYP-D3(BJ)": 10.0, "CCSD(T)": 10.02}, {"member": "Ta(NEt)F3 (X = F)", "ωB97M-V": 9.9, "PBE0-D3(BJ)": 9.79, "r²SCAN-D4": 9.64, "B2GP-PLYP-D3(BJ)": 10.15, "CCSD(T)": 10.21}, {"member": "Ta(NEt)Cl3 (X = Cl)", "ωB97M-V": 9.76, "PBE0-D3(BJ)": 9.57, "r²SCAN-D4": 9.4, "B2GP-PLYP-D3(BJ)": 9.97, "CCSD(T)": 10.02}, {"member": "Ta(NEt)Br3 (X = Br)", "ωB97M-V": 9.59, "PBE0-D3(BJ)": 9.3, "r²SCAN-D4": 9.11, "B2GP-PLYP-D3(BJ)": 9.72, "CCSD(T)": 9.76}, {"member": "Ta(NEt)I3 (X = I)", "ωB97M-V": 9.12, "PBE0-D3(BJ)": 8.73, "r²SCAN-D4": 8.53, "B2GP-PLYP-D3(BJ)": 9.09, "CCSD(T)": 9.09}], "agreement": {"margin": 0.05, "all methods": {"on_each_member's_sign": {"agree": 5, "disagree": 0}, "on_each_pair's_order": {"agree": 9, "disagree": 1}}, "PBE0-D3(BJ) against ωB97M-V": {"on_each_member's_sign": {"agree": 5, "disagree": 0}, "on_each_pair's_order": {"agree": 9, "disagree": 0, "too_close_to_tell": 1}, "mean_difference": -0.222, "mean_absolute_difference_as_percent_of_the_mean_size": 2.3, "mean_absolute_difference_in_changes_between_members_as_percent_of_their_mean_size": 41.6}, "r²SCAN-D4 against ωB97M-V": {"on_each_member's_sign": {"agree": 5, "disagree": 0}, "on_each_pair's_order": {"agree": 9, "disagree": 1}, "mean_difference": -0.38, "mean_absolute_difference_as_percent_of_the_mean_size": 4.0, "mean_absolute_difference_in_changes_between_members_as_percent_of_their_mean_size": 56.6}, "B2GP-PLYP-D3(BJ) against ωB97M-V": {"on_each_member's_sign": {"agree": 5, "disagree": 0}, "on_each_pair's_order": {"agree": 9, "disagree": 0, "too_close_to_tell": 1}, "mean_difference": 0.172, "mean_absolute_difference_as_percent_of_the_mean_size": 1.9, "mean_absolute_difference_in_changes_between_members_as_percent_of_their_mean_size": 45.1}, "CCSD(T) against ωB97M-V": {"on_each_member's_sign": {"agree": 5, "disagree": 0}, "on_each_pair's_order": {"agree": 9, "disagree": 0, "too_close_to_tell": 1}, "mean_difference": 0.206, "mean_absolute_difference_as_percent_of_the_mean_size": 2.3, "mean_absolute_difference_in_changes_between_members_as_percent_of_their_mean_size": 48.6}}}, {"quantity": "the adiabatic ionisation energy, in eV", "methods_and_checks": ["Single points in PySCF, in a triple-zeta basis with diffuse functions (quadruple zeta for CCSD(T)), on ωB97X-D3(BJ) structures, with a shared spin–orbit shift and, unless the value is vertical, zero-point energy. A member may never have been made. Each ion has the lowest form that any start reached. Other isomers weren't searched for, and may lie lower. The check that follows covers only the members that are marked as within it. On 23 measured adiabatic ionisation energies of transition metals' compounds (small oxides, carbonyls, Cp compounds and three monofluorides), ωB97M-V is off by a mean of 0.22 eV (2.9%), which passes the limit of 5% that was set beforehand, as do its trends."], "members": [{"member": "Ta(NEt)H3 (X = H)", "ωB97M-V": 9.24, "PBE0-D3(BJ)": 9.13, "r²SCAN-D4": 9.06, "B2GP-PLYP-D3(BJ)": 9.51, "CCSD(T)": 9.53}, {"member": "Ta(NEt)F3 (X = F)", "ωB97M-V": 9.27, "PBE0-D3(BJ)": 9.14, "r²SCAN-D4": 9.0, "B2GP-PLYP-D3(BJ)": 9.49, "CCSD(T)": 9.55}, {"member": "Ta(NEt)Cl3 (X = Cl)", "ωB97M-V": 9.2, "PBE0-D3(BJ)": 9.03, "r²SCAN-D4": 8.89, "B2GP-PLYP-D3(BJ)": 9.39, "CCSD(T)": 9.44}, {"member": "Ta(NEt)Br3 (X = Br)", "ωB97M-V": 9.09, "PBE0-D3(BJ)": 8.87, "r²SCAN-D4": 8.72, "B2GP-PLYP-D3(BJ)": 9.21, "CCSD(T)": 9.28}, {"member": "Ta(NEt)I3 (X = I)", "ωB97M-V": 8.91, "PBE0-D3(BJ)": 8.61, "r²SCAN-D4": 8.45, "B2GP-PLYP-D3(BJ)": 8.91, "CCSD(T)": 8.95}], "agreement": {"margin": 0.05, "all methods": {"on_each_member's_sign": {"agree": 5, "disagree": 0}, "on_each_pair's_order": {"agree": 8, "disagree": 0, "too_close_to_tell": 2}}, "PBE0-D3(BJ) against ωB97M-V": {"on_each_member's_sign": {"agree": 5, "disagree": 0}, "on_each_pair's_order": {"agree": 8, "disagree": 0, "too_close_to_tell": 2}, "mean_difference": -0.186, "mean_absolute_difference_as_percent_of_the_mean_size": 2.0, "mean_absolute_difference_in_changes_between_members_as_percent_of_their_mean_size": 54.0}, "r²SCAN-D4 against ωB97M-V": {"on_each_member's_sign": {"agree": 5, "disagree": 0}, "on_each_pair's_order": {"agree": 8, "disagree": 0, "too_close_to_tell": 2}, "mean_difference": -0.318, "mean_absolute_difference_as_percent_of_the_mean_size": 3.5, "mean_absolute_difference_in_changes_between_members_as_percent_of_their_mean_size": 75.9}, "B2GP-PLYP-D3(BJ) against ωB97M-V": {"on_each_member's_sign": {"agree": 5, "disagree": 0}, "on_each_pair's_order": {"agree": 8, "disagree": 0, "too_close_to_tell": 2}, "mean_difference": 0.16, "mean_absolute_difference_as_percent_of_the_mean_size": 1.8, "mean_absolute_difference_in_changes_between_members_as_percent_of_their_mean_size": 73.6}, "CCSD(T) against ωB97M-V": {"on_each_member's_sign": {"agree": 5, "disagree": 0}, "on_each_pair's_order": {"agree": 8, "disagree": 0, "too_close_to_tell": 2}, "mean_difference": 0.208, "mean_absolute_difference_as_percent_of_the_mean_size": 2.3, "mean_absolute_difference_in_changes_between_members_as_percent_of_their_mean_size": 67.8}}}, {"quantity": "the adiabatic electron affinity, in eV", "methods_and_checks": ["Single points in PySCF, in a triple-zeta basis with diffuse functions (quadruple zeta for CCSD(T)), on ωB97X-D3(BJ) structures, with a shared spin–orbit shift and, unless the value is vertical, zero-point energy. A member may never have been made. Each ion has the lowest form that any start reached. Other isomers weren't searched for, and may lie lower. The check that follows covers only the members that are marked as within it. On 36 measured adiabatic electron affinities of transition metals' compounds (mostly oxides and carbonyls, with only two halides), ωB97M-V is off by a mean of 0.20 eV (9.8%), which passes the limit of 12% that was set beforehand, as do its trends."], "members": [{"member": "Ta(NEt)H3 (X = H)", "ωB97M-V": 0.76, "PBE0-D3(BJ)": 0.68, "r²SCAN-D4": 0.67, "B2GP-PLYP-D3(BJ)": 0.55, "CCSD(T)": 0.7}, {"member": "Ta(NEt)F3 (X = F)", "ωB97M-V": 0.64, "PBE0-D3(BJ)": 0.58, "r²SCAN-D4": 0.6, "B2GP-PLYP-D3(BJ)": 0.52, "CCSD(T)": 0.61}, {"member": "Ta(NEt)Cl3 (X = Cl)", "ωB97M-V": 1.24, "PBE0-D3(BJ)": 1.09, "r²SCAN-D4": 1.04, "B2GP-PLYP-D3(BJ)": 0.98, "CCSD(T)": 1.11}, {"member": "Ta(NEt)Br3 (X = Br)", "ωB97M-V": 1.47, "PBE0-D3(BJ)": 1.31, "r²SCAN-D4": 1.24, "B2GP-PLYP-D3(BJ)": 1.17, "CCSD(T)": 1.34}, {"member": "Ta(NEt)I3 (X = I)", "ωB97M-V": 1.84, "PBE0-D3(BJ)": 1.64, "r²SCAN-D4": 1.57, "B2GP-PLYP-D3(BJ)": 1.45, "CCSD(T)": 1.65}], "agreement": {"margin": 0.05, "all methods": {"on_each_member's_sign": {"agree": 5, "disagree": 0}, "on_each_pair's_order": {"agree": 9, "disagree": 0, "too_close_to_tell": 1}}, "PBE0-D3(BJ) against ωB97M-V": {"on_each_member's_sign": {"agree": 5, "disagree": 0}, "on_each_pair's_order": {"agree": 10, "disagree": 0}, "mean_difference": -0.13, "mean_absolute_difference_as_percent_of_the_mean_size": 10.9, "mean_absolute_difference_in_changes_between_members_as_percent_of_their_mean_size": 11.6}, "r²SCAN-D4 against ωB97M-V": {"on_each_member's_sign": {"agree": 5, "disagree": 0}, "on_each_pair's_order": {"agree": 10, "disagree": 0}, "mean_difference": -0.166, "mean_absolute_difference_as_percent_of_the_mean_size": 13.9, "mean_absolute_difference_in_changes_between_members_as_percent_of_their_mean_size": 19.3}, "B2GP-PLYP-D3(BJ) against ωB97M-V": {"on_each_member's_sign": {"agree": 5, "disagree": 0}, "on_each_pair's_order": {"agree": 9, "disagree": 0, "too_close_to_tell": 1}, "mean_difference": -0.256, "mean_absolute_difference_as_percent_of_the_mean_size": 21.5, "mean_absolute_difference_in_changes_between_members_as_percent_of_their_mean_size": 20.3}, "CCSD(T) against ωB97M-V": {"on_each_member's_sign": {"agree": 5, "disagree": 0}, "on_each_pair's_order": {"agree": 10, "disagree": 0}, "mean_difference": -0.108, "mean_absolute_difference_as_percent_of_the_mean_size": 9.1, "mean_absolute_difference_in_changes_between_members_as_percent_of_their_mean_size": 12.5}}}, {"quantity": "the peak of the total cross section for ionisation by electrons, in Å²", "methods_and_checks": ["The binary-encounter-Bethe (BEB) model, on PySCF's Hartree–Fock orbitals with its threshold moved to DFT's ionisation energy, or on G₀W₀'s levels from ωB97X-D3(BJ). Both have core potentials beyond Ne. On 1 measured peak cross section of a transition metal's compound, BEB on Hartree–Fock's levels is off by 0.30 Å² (2.0%), but that is too few to judge."], "members": [{"member": "Ta(NEt)H3 (X = H)", "BEB on Hartree–Fock's levels": 13.5, "BEB on G₀W₀'s levels": 14.7}, {"member": "Ta(NEt)F3 (X = F)", "BEB on Hartree–Fock's levels": 13.3, "BEB on G₀W₀'s levels": 15.2}, {"member": "Ta(NEt)Cl3 (X = Cl)", "BEB on Hartree–Fock's levels": 19.9, "BEB on G₀W₀'s levels": 22.4}, {"member": "Ta(NEt)Br3 (X = Br)", "BEB on Hartree–Fock's levels": 22.4, "BEB on G₀W₀'s levels": 25.2}, {"member": "Ta(NEt)I3 (X = I)", "BEB on Hartree–Fock's levels": 26.1, "BEB on G₀W₀'s levels": 29.2}], "agreement": {"BEB on G₀W₀'s levels against BEB on Hartree–Fock's levels": {"on_each_member's_sign": {"agree": 5, "disagree": 0}, "on_each_pair's_order": {"agree": 9, "disagree": 1}, "mean_difference": 2.3, "mean_absolute_difference_as_percent_of_the_mean_size": 12.1, "mean_absolute_difference_in_changes_between_members_as_percent_of_their_mean_size": 13.6}}}, {"quantity": "the mean static electronic polarisability, in Å³", "methods_and_checks": ["ωB97M-V without its VV10 term, in PySCF, with all electrons in x2c-TZVPPall and diffuse functions. The polarisability is the electronic part alone, from the dipole in small static fields. The check that follows covers only the members that are marked as within it. On 16 measured polarisabilities (of hydrides, halides, three metallocenes and OsO4), ωB97M-V is off by a mean of 0.31 Å³ (3.6%), which passes the limit of 6% that was set beforehand, as do its trends."], "members": [{"member": "Ta(NEt)H3 (X = H)", "ωB97M-V": 12.0}, {"member": "Ta(NEt)F3 (X = F)", "ωB97M-V": 10.7}, {"member": "Ta(NEt)Cl3 (X = Cl)", "ωB97M-V": 17.4}, {"member": "Ta(NEt)Br3 (X = Br)", "ωB97M-V": 20.8}, {"member": "Ta(NEt)I3 (X = I)", "ωB97M-V": 27.1}]}]}